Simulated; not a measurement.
{"formula": "PrAgSb2", "space_group": "P4/nmm", "property": "electron–phonon coupling and superconductivity", "method": {"name": "Harmonic phonons and their coupling to the electrons by linear response in r²SCAN, without spin–orbit coupling, and then the isotropic Eliashberg equations, with an assumed μ* of 0.13, the conventional value (arXiv:cond-mat/9604124), which we take at the phonons' root mean square energy", "program": "our DFT code", "known_error": "In our tests on 39 superconductors it gave 0.3 to 5.5 times the measured transition temperature, and typically 1.3 times, on 20 its λ was typically 1.5 times the value inferred from experiment, and a few metals that hardly superconduct, or don't, got transitions of up to 12 K, but no crystal in those tests has 4f moments."}, "notes": ["The mesh of phonons stands for a supercell 12 Å wide. The electrons' smearing of 0.4 eV, with which the phonons were calculated, can hide a weak charge-density wave. For the sums over the Fermi surface, the phonons and their coupling were interpolated onto a much denser mesh.", "The anisotropic transition temperature is from equations that let the gap vary over the Fermi surface, and follow the density of states away from the Fermi level.", "The 4f moments of Pr, which would break the pairs and could remove any transition, are left out.", "A transition temperature of zero means that none was found down to 0.1 K.", "The remaining notes are on the crystal's structure and ground state.", "Pr is calculated as trivalent, with its 4f electrons held in the core, so their moment and levels are left out. Its PAW file is pslibrary's, regenerated with an added f projector that was set by agreement with VASP.", "The ground state's values with spin–orbit coupling are our DFT code's without it, plus the changes that VASP finds in r²SCAN, since our DFT code can't add it with our PAW files that hold 4f electrons in the core."], "caution": "Some of these results are doubtful; see the notes after them.", "structure": {"origin_choice": 2, "cell": {"a": 4.359, "c": 10.839}, "sites": [["Pr", "2c", 0.25, 0.25, 0.2638], ["Ag", "2a", 0.75, 0.25, 0], ["Sb", "2b", 0.75, 0.25, 0.5], ["Sb", "2c", 0.25, 0.25, 0.8291]], "relaxed_in": "r²SCAN+rVV10", "starting_structure": "a calculated one from the Materials Project"}, "values": {"electron_phonon_coupling_lambda": 0.33, "lambda_by_the_element_that_moves": {"Pr": 0.1, "Ag": 0.06, "Sb": 0.17}, "three_lowest_branches_share_of_lambda_percent": 9, "most_strongly_coupled_share_of_the_zone_that_gives_half_of_lambda_percent": 34, "superconducting_temperature_without_4f_moments_K": 0.0, "superconducting_temperature_at_other_mu_star_without_4f_moments_K": {"0.10": 0.12, "0.16": 0}, "superconducting_temperature_anisotropic_without_4f_moments_K": 0.44, "sommerfeld_coefficient_with_phonon_enhancement_mJ_per_K2_per_mol_of_formula_units": 3.1, "states_of_both_spins_at_fermi_level_per_eV_per_atom": 0.25, "plasma_energy_eV": 4.6, "root_mean_square_fermi_speed_1e6_m_per_s": 0.92, "coupling_weighted_logarithmic_mean_phonon_energy_meV": 11, "coupling_weighted_root_mean_square_phonon_energy_meV": 13, "lambda_times_mean_square_phonon_energy_meV2": 52, "phonon_energy_below_which_half_of_lambda_lies_meV": 12, "highest_phonon_energy_meV": 19}, "ground_state": {"method": "r²SCAN+rVV10", "program": "our DFT code", "energy_above_hull_meV_per_atom": 0, "magnetic_order_without_4f_moments": "none"}, "notes_on_the_results": {"notes": ["The values aren't for the structure given, but for the one to which it relaxes again in r²SCAN without dispersion forces, where its volume is 1.9% larger.", "With an eighth of the points on the mesh for the Fermi surface, λ comes out 2% lower. The density of states on the mesh for the Fermi surface is 4% above the converged one, so λ is probably about as much too high. The figure that is given for the states at the Fermi level is the converged one, and not the mesh's. The phonons' own mesh wasn't refined. At q = (0, 0, 0.5), q = (0.5, 0, 0.5) and q = (0.5, 0.5, 0.5) in the reciprocal axes of the cell that is given, where a distortion would double the primitive cell, the phonons are merely interpolated, so an instability there could be missed.", "A run warned that the anisotropic equations gave gaps of both signs. An assumed μ* can then stand for too little repulsion, so their transition temperature may be too high.", "The remaining notes are on the crystal's structure and ground state.", "An estimate puts this formula's other structure higher. It rests on a stored DFT result in VASP's r²SCAN, shifted by a fit to the scale of our DFT code's r²SCAN+rVV10. Only the shift depends on a structure that a learned potential relaxed."]}, "run_times": {"this_property": ["Our DFT code, r²SCAN single point, 2 runs (8 atoms): 8 s (64 k-points) and 17 s (384 k-points) on 4 vCPUs (Intel Xeon).", "Our DFT code, r²SCAN relaxation (8 atoms, 196 k-points, 4 steps): 15 s on 4 vCPUs (Intel Xeon).", "Our DFT code, r²SCAN relaxation (8 atoms, 384 k-points, 4 steps): 5 s on 16 vCPUs (AMD EPYC).", "Our DFT code, r²SCAN DFPT electron–phonon coupling with its ground state, Boltzmann resistivity and Eliashberg equations (8 atoms, 216 k-points, 8-point q-mesh, 4,096-point fine k- and q-mesh): 41 min on 60 vCPUs (Intel Xeon).", "Together these used 41 vCPU-hours."]}}